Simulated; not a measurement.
{"film": "amorphous InGaZnO₄ of low density (5.24 g/cm³)", "defect": "one added H", "method": "Plane-wave PAW DFT in VASP 6.6.1, with the potentials In_d, Ga_d_GW, Zn, O and H, at 450 eV, in a periodic amorphous cell of about 72 metal atoms, made self-consistent at the one k-point (¼, ¼, ¼). Each run begins with a rough one in PBEsol, which in a charged cell gives a BRMIX warning, as it starts from neutral atoms. Every run is a single point at a structure that r²SCAN relaxed in our DFT code, in a cell that a learned potential had quenched. A defect's structure is a minimum from a search about one site. It needn't be the lowest there, nor its charge the stable one. The cell has one defect for about 100 O, and a uniform background cancels any charge. Its O are matched to the perfect film's by the least movement, which also names any vacant site, and a distance from the defect is from the nearest of that site and its H. r²SCAN and LAK are meta-GGAs, and HSE06 is a screened hybrid. A hyperfine coupling, as ESR or ENDOR sees it, is between the cell's one unpaired electron and a nucleus, with the atoms at rest, scalar relativity and no spin–orbit coupling. It has an isotropic (Fermi contact) part and a dipolar one, and its principal values include both. The core's polarisation is included for O, and left out for the metals. The nuclear g-factors are 5.586 for ¹H, −0.758 for ¹⁷O, 1.231 for ¹¹⁵In, 1.344 for ⁶⁹Ga and 0.350 for ⁶⁷Zn, from PySCF's table. An atom's spin is that within its own sphere, so the atoms' spins add up to less than one, and H's small sphere holds only about 37% of a neutral H atom's. The spread is the share of the atoms over which the spin lies, by the participation ratio of their spins' sizes. The pattern's standard deviation is that in field of all the ESR lines together, resolved splittings included, from the couplings of all the cell's In, Ga and H, taken as those isotopes, over all directions, at a g of 2 and in a much greater field. It isn't one line's width, and where one nucleus gives most of it, ESR may see separate lines. In, Ga and Zn count as bonded to O within 2.65, 2.35 and 2.5 Å, and to H within 2.45, 2.2 and 2.25, and H to O within 1.3.", "film's_making": "The film is modelled by 8 cubic, periodic and stoichiometric cells of 168 atoms, with no surface and no hydrogen of their own. A learned potential cooled each from a melt, at 10 K/ps from 1,900 to 700 K, in a swollen box that it then released, which left it less dense, with wider voids. r²SCAN relaxed the cells to zero pressure, though a cube keeps a shear stress of about 1 GPa, and aged them: it put a vacancy (neutral, and +2) or a proton at each O, or a hydride beside each metal atom, relaxed, undid that and relaxed again, and kept any form that was over 0.04 eV lower with no O–O or metal–metal bond. A wider search can still find lower ones. A sputtered or ALD film isn't made so, and its structure may differ.", "known_errors": "Such a form is almost never the stable one, and many sites have none. Of about 2,100, 99% lay over the mean of the two neighbouring charges in HSE06, and a neutral H atom by 1.7 to 3.2 eV. In eight small radicals in r²SCAN, each element's largest principal values were on average within 3% of those of PySCF with all electrons. In another, whose spin lies in a p orbital of O, r²SCAN's isotropic part there was 50% too large, and HSE06's 4%. At a Zn with spin in its d shell, the core's term that is left out can exceed the isotropic coupling. In six defects' cells in r²SCAN, four k-points moved the largest isotropic coupling by at most 3%, though in three the gap closed, so a larger cell, which wasn't tried, might not hold the electron so. LAK's and HSE06's values are at r²SCAN's structure, and would differ at their own. No second code has repeated a film.", "lab_check": "Against the largest principal values at ten nuclei, of interstitial Zn in ZnSe, H in CaF₂, muonium in MgO and the radicals ZnH, GaO and InO, HSE06's median miss was 5%, with eight within 30%, which passes our bars of 15% and three quarters. r²SCAN's was 5%, and LAK's 6%. But the only Ga and In among them, in GaO and InO, were 46 and 68% too small in HSE06, 30 and 44% in r²SCAN, and 10 and 12% in LAK. We found no measured coupling of a vacancy, or in a film.", "series": "Hyperfine couplings: added H atoms in amorphous InGaZnO₄ of low density (5.24 g/cm³)", "cell": {"name": "cell 4, site 124", "atoms_with_no_defect": "In24 Ga24 Zn24 O96", "side_Å": 13.5, "film's_density_g/cm³": 5.24}, "charge": "0", "hydrogen_is": "H on metal", "about_this_form": ["This form is a minimum in r²SCAN, but not in HSE06. Relaxing it in HSE06 in our DFT code led to another structure, with a move of 3.0 Å and a formation energy about 1.9 eV lower, whose highest electron lies in the conduction band. All values here, HSE06's included, are at r²SCAN's structure."], "electrons": "one fewer than O²⁻, OH⁻, H⁻ and H₂ need, as with a neutral H atom or a hole on O", "spin's_spread": {"r²SCAN": 0.048, "LAK": 0.048, "HSE06": 0.04}, "atom_with_the_most_spin_in_its_sphere": {"r²SCAN": "H 168", "LAK": "H 168", "HSE06": "H 168"}, "nuclei,_which_are_any_H_and_the_atoms_with_the_most_spin_or_contact_density": [{"nucleus": "¹H of atom 168", "neighbours_(and_how_many_O_each_metal_has)": "Zn at 1.69 Å (4 O), In at 2.18 Å (5 O); nearest O at 2.27 and 2.44 Å", "spin_in_s,_p_and_d": {"r²SCAN": "0.183 0.001 0.000", "LAK": "0.180 0.000 0.000", "HSE06": "0.214 0.000 0.000"}, "isotropic_coupling_MHz": {"HSE06": 816}, "principal_values_MHz": {"HSE06": [812, 817, 819]}}, {"nucleus": "¹⁷O of atom 137", "neighbours_(and_how_many_O_each_metal_has)": "Zn at 2.04 Å (4 O), Zn at 2.09 Å (4 O), Zn at 2.09 Å (4 O), In at 2.18 Å (5 O)", "from_the_defect_Å": 2.44, "in_the_perfect_film": "Zn at 1.96 Å (4 O), Zn at 2.08 Å (4 O), Zn at 2.11 Å (4 O), In at 2.14 Å (5 O)", "moved_from_there_Å": 0.98, "spin_in_s,_p_and_d": {"r²SCAN": "0.005 0.131 0.000", "LAK": "0.005 0.138 0.000", "HSE06": "0.006 0.139 0.000"}, "isotropic_coupling_MHz": {"HSE06": -39.2}, "principal_values_MHz": {"HSE06": [-12.8, -13.1, -91.8]}}, {"nucleus": "¹⁷O of atom 88", "neighbours_(and_how_many_O_each_metal_has)": "Zn at 1.87 Å (4 O), Zn at 1.97 Å (4 O), In at 2.06 Å (5 O)", "from_the_defect_Å": 2.54, "in_the_perfect_film": "Zn at 1.85 Å (4 O), Zn at 1.96 Å (4 O), In at 2.04 Å (5 O)", "moved_from_there_Å": 0.24, "spin_in_s,_p_and_d": {"r²SCAN": "0.003 0.090 0.000", "LAK": "0.004 0.096 0.000", "HSE06": "0.004 0.088 0.000"}, "isotropic_coupling_MHz": {"HSE06": -25.6}, "principal_values_MHz": {"HSE06": [-8.5, -8.7, -59.5]}}, {"nucleus": "⁶⁷Zn of atom 52", "neighbours": "O at 1.97, 1.98, 2.04 and 2.11 Å; H at 1.69 Å; nearest metal Zn at 2.93 Å", "from_the_defect_Å": 1.69, "in_the_perfect_film": "O at 1.96, 1.96, 2.01 and 2.02 Å; nearest metal Zn at 2.89 Å", "moved_from_there_Å": 0.27, "spin_in_s,_p_and_d": {"r²SCAN": "-0.013 -0.004 0.096", "LAK": "-0.014 -0.007 0.104", "HSE06": "-0.013 -0.002 0.084"}, "isotropic_coupling_MHz": {"HSE06": -59.0}, "principal_values_MHz": {"HSE06": [-38.5, -62.1, -76.4]}}, {"nucleus": "⁶⁷Zn of atom 60", "neighbours": "O at 1.98, 1.98, 2.01 and 2.09 Å; nearest metal Zn at 2.80 Å", "from_the_defect_Å": 4.44, "in_the_perfect_film": "O at 1.94, 1.97, 2.02 and 2.07 Å; nearest metal In at 2.95 Å", "moved_from_there_Å": 0.84, "spin_in_s,_p_and_d": {"r²SCAN": "-0.001 0.003 0.008", "LAK": "-0.001 0.003 0.008", "HSE06": "-0.001 0.003 0.005"}, "isotropic_coupling_MHz": {"HSE06": -4.0}, "principal_values_MHz": {"HSE06": [-1.4, -5.1, -5.6]}}, {"nucleus": "¹¹⁵In of atom 2", "neighbours": "O at 2.06, 2.10, 2.13, 2.18 and 2.29 Å; H at 2.18 Å; nearest metal Zn at 3.16 Å", "from_the_defect_Å": 2.18, "in_the_perfect_film": "O at 2.05, 2.11, 2.13, 2.14 and 2.19 Å; nearest metal Zn at 2.97 Å", "moved_from_there_Å": 0.21, "spin_in_s,_p_and_d": {"r²SCAN": "-0.004 -0.001 0.009", "LAK": "-0.004 -0.002 0.008", "HSE06": "-0.005 -0.002 0.010"}, "isotropic_coupling_MHz": {"HSE06": -144}, "principal_values_MHz": {"HSE06": [-125, -151, -155]}}, {"nucleus": "¹¹⁵In of atom 21", "neighbours": "O at 2.06, 2.11, 2.12, 2.13 and 2.13 Å; nearest metal In at 3.19 Å", "from_the_defect_Å": 3.07, "in_the_perfect_film": "O at 2.04, 2.10, 2.11, 2.13 and 2.14 Å; nearest metal In at 3.20 Å", "moved_from_there_Å": 0.05, "spin_in_s,_p_and_d": {"r²SCAN": "-0.001 -0.002 0.001", "LAK": "-0.002 -0.002 0.001", "HSE06": "-0.001 -0.002 0.000"}, "isotropic_coupling_MHz": {"HSE06": -36.7}, "principal_values_MHz": {"HSE06": [-36.1, -36.8, -37.1]}}, {"nucleus": "⁶⁷Zn of atom 50", "neighbours": "O at 1.87, 1.91 and 1.93 Å; nearest metal Ga at 3.16 Å", "from_the_defect_Å": 2.49, "in_the_perfect_film": "O at 1.92, 1.98, 2.01 and 2.11 Å; nearest metal In at 2.97 Å", "moved_from_there_Å": 0.55, "spin_in_s,_p_and_d": {"r²SCAN": "-0.002 -0.002 0.003", "LAK": "-0.002 -0.002 0.003", "HSE06": "-0.002 -0.002 0.002"}, "isotropic_coupling_MHz": {"HSE06": -8.5}, "principal_values_MHz": {"HSE06": [-7.9, -8.6, -8.9]}}], "ESR_pattern's_standard_deviation_mT": {"whole": {"r²SCAN": 17.7, "LAK": 17.3, "HSE06": 21.2}, "without_the_nucleus_that_adds_most": {"r²SCAN": 12.3, "LAK": 12.1, "HSE06": 15.2}}, "run_times": ["r²SCAN single point with spin, and hyperfine couplings, in VASP (169 atoms): 2,398 s on 16 vCPUs (AMD EPYC).", "LAK single point with spin, and hyperfine couplings, in VASP (169 atoms): 2,183 s on 16 vCPUs (AMD EPYC).", "HSE06 single point with spin, and hyperfine couplings, in VASP (169 atoms): 4,102 s on 32 vCPUs (AMD EPYC)."]}